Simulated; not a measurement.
{"formula": "Ba6TeS5", "space_group": "C2/m", "property": "spin–orbit splittings at the band edges", "method": {"name": "r²SCAN with spin–orbit coupling", "program": "dft", "known_error": "In our tests on 11 semiconductors with no atom heavier than tellurium, r²SCAN's split-off energies were typically 5% under the measured ones (in Carrier and Wei, arXiv:cond-mat/0403409), while its gaps are usually too narrow, and its spin splittings have had only one test against measurement (Sakano et al., arXiv:1205.3005)."}, "notes": ["The bands, and so the gap, were made self-consistent with spin–orbit coupling, with no atom moved.", "The crystal has an inversion, which with time reversal keeps every level twofold, so no band's spins are split.", "Coordinates of k are in the reciprocal axes of the conventional cell.", "The remaining notes are on the crystal's structure and ground state.", "The gap in r²SCAN+rVV10 is typically 20 to 30% too narrow, by our tests.", "With spin–orbit coupling a gap in r²SCAN+rVV10 is usually too narrow, so it needn't be nearer the real one than the gap without."], "structure": {"cell": {"a": 7.965, "b": 13.789, "c": 7.955, "beta": 109.55}, "sites": [["Ba", "4i", 0.2614, 0, 0.7402], ["Ba", "8j", 0.2397, 0.3255, 0.7443], ["Te", "2a", 0, 0, 0], ["S", "2d", 0, 0.5, 0.5], ["S", "4g", 0, 0.333, 0], ["S", "4h", 0, 0.1642, 0.5]], "relaxed_in": "r²SCAN+rVV10", "starting_structure": "a calculated one from the Alexandria database"}, "values": {"r²SCAN_gap_without_the_coupling_eV": 2.3, "r²SCAN_gap_with_the_coupling_eV": 2.18, "valence_top_at": "Γ", "conduction_bottom_at": "zone-boundary point k = (0.5, 0.5, −0.5)", "valence_split_off_energy_eV": 0.39, "valence_spin_splitting_meV": 0, "valence_spin_splitting_coefficient_α_eV_Å": 0, "conduction_spin_splitting_meV": 0, "conduction_spin_splitting_coefficient_α_eV_Å": 0}, "ground_state": {"method": "r²SCAN+rVV10", "program": "dft", "energy_above_hull_meV_per_atom": 27, "magnetic_order": "none"}, "notes_on_the_results": {"notes": ["Without the coupling, the valence edge at Γ has three levels within 46 meV. With it, the second pair of levels there lies 36 meV lower than the first, and the third 408 meV lower. That fits one threefold level which the crystal field has split, with a split-off energy of 389 meV, though the levels' orbitals weren't examined.", "Without the coupling, the conduction edge isn't a threefold level that lies clear of the other bands, so it gets no split-off energy."]}, "run_times": {"this_property": ["r²SCAN single point, 2 runs (12 atoms): 10 s (3×3×3 k-mesh) and 22 s (96 k-points) on 4 vCPUs (AMD EPYC).", "r²SCAN single point with band energies, 2 runs (12 atoms, 3×3×3 k-mesh): 7 s (bands at 45 k-points) and 11 s (bands at 80 k-points) on 16 vCPUs (AMD EPYC).", "r²SCAN single point with band energies (12 atoms, 3×3×3 k-mesh, bands at 11 k-points): 13 s on 4 vCPUs (AMD EPYC).", "r²SCAN+SOC single point with band energies (12 atoms, 3×3×3 k-mesh, with a search for the band edges over many further k-points): 18 s on 16 vCPUs (AMD EPYC).", "Together these used 13 vCPU-minutes."]}}